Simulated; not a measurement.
{"formula": "Al7BN8", "space_group": "Cm", "property": "phonon-limited carrier mobility", "of": {"carriers": "holes"}, "method": {"name": "Iterated Boltzmann equation with all phonons and electron–phonon matrix elements in PBEsol at the structure given, dipoles and quadrupoles included, on bands that our own script fitted to HSE06's, without spin–orbit coupling", "program": "ABINIT 10.8.3, and our DFT code for HSE06's bands", "known_error": "It leaves out defects, dopants and two-phonon scattering, and in our tests on ten mobilities it gave 0.7 to 3.2 times the measured value, and typically 1.7 times."}, "notes": ["The mobility is the ordered model's. Order can split the bands' edges, and scattering by disorder is left out, so the disordered alloy's may be several times lower.", "The conductivity mass is the harmonic mean over three axes.", "The permittivities are PBEsol's, with its gap widened by 1.38 eV, as much as HSE06 widens it between PBEsol's edges. 1/ε∞ − 1/ε₀, together with the polar phonons' energy, sets how strongly those of long wavelength scatter. The polar phonons that scatter most may lie below the highest. At shorter wavelengths the scattering keeps more of PBEsol's own screening.", "Values without an axis are means over directions.", "The acoustic phonons' share is that of the resistivity's mean over directions, on the coarser mesh of wavevectors.", "The remaining notes are on the crystal's structure and ground state.", "The gap in r²SCAN is typically 20 to 30% too narrow, by our tests."], "values": {"drift_mobility_300K_cm2_per_V_s": 56, "principal_drift_mobility_300K_cm2_per_V_s": [24, 24, 120], "weighted_mobility_300K_cm2_per_V_s": 140, "diffusion_coefficient_300K_cm2_per_s": 1.4, "momentum_relaxation_time_300K_fs": 38, "acoustic_branches_share_of_resistance_to_nearest_5_percent": 25, "conductivity_mass_300K_in_electron_masses": 1.2, "principal_conductivity_mass_300K_in_electron_masses": [0.52, 3.4, 3.4], "density_of_states_mass_of_all_valleys_300K_in_electron_masses": 1.9, "effective_density_of_states_300K_1e19_per_cm3": 6.5, "modelled_seebeck_coefficient_at_1e18_per_cm3_300K_microvolt_per_K": 520, "modelled_highest_power_factor_300K_microwatt_per_cm_K2": 15, "electronic_permittivity": 4.2, "static_permittivity": 8.9, "highest_phonon_energy_meV": 119}, "structure": {"cell": {"a": 9.765, "b": 6.091, "c": 7.182, "beta": 132.7}, "sites": [["Al", "2a", 0, 0, 0], ["Al", "2a", 0.0951, 0, 0.6771], ["Al", "2a", 0.5158, 0, 0.004], ["Al", "4b", 0.2637, 0.2519, 0.5113], ["Al", "4b", 0.3422, 0.2446, 0.1726], ["B", "2a", 0.5887, 0, 0.6741], ["N", "2a", 0.3235, 0, 0.0039], ["N", "2a", 0.4203, 0, 0.6709], ["N", "2a", 0.7938, 0, 0.9766], ["N", "2a", 0.9055, 0, 0.6749], ["N", "4b", 0.0727, 0.2707, 0.5221], ["N", "4b", 0.1504, 0.2458, 0.1743]], "relaxed_in": "r²SCAN", "starting_structure": "an ordered model of a disordered alloy, made by putting other elements into a structure from the Materials Project or the Crystallography Open Database and relaxing it with the learned potential PET-OMat"}, "ground_state": {"method": "r²SCAN", "program": "our DFT code", "energy_above_hull_meV_per_atom": 136, "magnetic_order": "none"}, "notes_on_the_results": {"notes": ["The holes lie in one valley at Γ.", "The Seebeck coefficient and the power factor are from a model with these carriers alone, in which the conductivity is a power of the energy, fitted to the Boltzmann equation's solution. The power factor is the highest within the doping that the model covers, at about 7 × 10¹⁹ per cm³. The model leaves out scattering by dopants, screening by their carriers, and phonon drag. In our tests on 19 samples of seven crystals, within the doping that it covers, the model gave 0.3 to 1.4 times the measured Seebeck coefficients, and typically 0.8 times. It gave 1.2 to 6 times four measured power factors. Whether a crystal with so wide a gap can be doped that far isn't calculated. With a third as many wavevectors the power factor is 14% higher.", "With PBEsol's own bands (conductivity mass 1.3 mₑ) and electronic permittivity (4.7), the mobility would be about 0.87 times as high. With a third as many wavevectors for the carriers, the mobility is 7% higher. That is for the mean. The coarser mesh gives principal values of 24, 27 and 130."]}, "run_times": {"this_property": ["ABINIT, PBEsol search for band valleys with its ground state (16 atoms): 8.7 min on 32 vCPUs (AMD EPYC).", "ABINIT, PBEsol DFPT electron–phonon coupling with its ground state and iterative Boltzmann mobilities (16 atoms, 3×3×3 q-mesh, k-meshes up to 18×18×14 near the band edge): 12 h on 60 vCPUs (Intel Xeon)."]}}